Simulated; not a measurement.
{"formula": "Sr2Pt2Sb", "space_group": "Immm", "property": "Bader charges", "method": {"name": "r²SCAN+rVV10, with Bader's analysis of the density", "program": "our DFT code", "known_error": "In our tests on over 100 crystals, our DFT code's and VASP's mean charges of an element differed by 0.01 e in the median, and by about 0.3 e at most, in perchlorates, where our DFT code's match a calculation with all the electrons."}, "notes": ["A Bader charge is not an oxidation state: in a salt it's usually smaller, and in an alloy it also counts how the atoms share the space.", "Our own script averages the atoms' charges, and gives any maximum of the density on a bond between two like atoms of a non-metal or metalloid to those atoms.", "Electrons between the atoms, as in an electride, count as an atom's unless the density has a maximum there.", "The values leave out spin–orbit coupling."], "values": {"mean_charges_e": {"Sr": 1.38, "Pt": -1.15, "Sb": -0.44}, "mean_basin_volumes_Å3": {"Sr": 18.6, "Pt": 27.5, "Sb": 30.3}}, "structure": {"cell": {"a": 4.611, "b": 5.779, "c": 9.182}, "sites": [["Sr", "4i", 0, 0, 0.3002], ["Pt", "4g", 0, 0.2663, 0], ["Sb", "2b", 0, 0.5, 0.5]], "relaxed_in": "r²SCAN+rVV10", "starting_structure": "a calculated one from the Alexandria database"}, "ground_state": {"method": "r²SCAN+rVV10", "program": "our DFT code", "energy_above_hull_meV_per_atom": 41, "magnetic_order": "none"}, "run_times": {"this_property": ["Our DFT code, r²SCAN+rVV10 single point with Bader charges (5 atoms, 784 k-points): 16 s on 4 vCPUs (AMD EPYC)."]}}